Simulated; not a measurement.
{"formula": "C10H11Cl4GaN2", "space_group": "Cmc2_1", "property": "refractive index and optical absorption", "method": {"name": "r²SCAN+rVV10 by independent particles, moved to HSE06's gap, without excitons, local fields, phonons or spin–orbit coupling", "program": "dft", "known_error": "In our tests on three crystals of molecules or rare-gas atoms the refractive index was 6 to 9% too high, partly because their relaxed cells are denser than the measured ones."}, "notes": ["Local fields, which are strong in a molecule or a molecular ion, would lower the index most along its bonds, and can halve the birefringence.", "The onsets rest on HSE06's gap, which is too narrow in such crystals, and leave out excitons, which lower a real edge and so take back much of that error, or reverse it. In our two tests, that gap lay 0.3 and 0.4 eV above the measured edge of absorption.", "Coordinates of k are in the reciprocal axes of the conventional cell.", "The remaining notes are on the crystal's structure and ground state.", "In a crystal of molecules, the gap in r²SCAN+rVV10 was typically 35 to 45% narrower than by G₀W₀ in our tests."], "values": {"refractive_index_at_long_wavelengths": 1.72, "electronic_permittivity": 2.96, "refractive_index_at_589_nm": 1.75, "refractive_index_at_589_nm_by_polarisation": {"along a": 1.84, "along b": 1.59, "along c": 1.82}, "birefringence_at_long_wavelengths": 0.231, "birefringence_at_589_nm": 0.257, "abbe_number": 29, "onset_of_direct_absorption_at_1_per_μm_eV": 4.69, "onset_above_band_gap_eV": 0.07, "onset_of_direct_absorption_at_10_per_μm_eV": 4.79, "direct_absorption_at_589_nm_per_μm": 0, "efficiency_of_an_ideal_solar_cell_0.5_μm_thick_by_direct_absorption_percent": 0.0}, "structure": {"cell": {"a": 8.959, "b": 11.793, "c": 13.327}, "sites": [["N", "4a", 0, 0.1468, 0], ["N", "4a", 0, 0.1491, 0.2023], ["H", "4a", 0, 0.122, 0.7114], ["H", "4a", 0, 0.1396, 0.488], ["H", "4a", 0, 0.1511, 0.1205], ["H", "8b", 0.2306, 0.1482, 0.205], ["H", "8b", 0.2301, 0.1468, 0.993], ["H", "8b", 0.2401, 0.1409, 0.3929], ["H", "8b", 0.24, 0.1284, 0.8073], ["Ga", "4a", 0, 0.4816, 0.0496], ["C", "4a", 0, 0.1296, 0.7924], ["C", "4a", 0, 0.1428, 0.4068], ["C", "8b", 0.1283, 0.1425, 0.9489], ["C", "8b", 0.1309, 0.1474, 0.2509], ["C", "8b", 0.134, 0.1441, 0.3544], ["C", "8b", 0.1334, 0.1337, 0.8452], ["Cl", "4a", 0, 0.3459, 0.611], ["Cl", "4a", 0, 0.49, 0.8859], ["Cl", "8b", 0.2018, 0.3955, 0.1014]], "relaxed_in": "r²SCAN+rVV10", "starting_structure": "a measured one from the Crystallography Open Database"}, "ground_state": {"method": "r²SCAN+rVV10", "program": "dft", "energy_above_hull_meV_per_atom": 172, "magnetic_order": "none"}, "notes_on_the_results": {"notes": ["Every transition is moved up by 0.79 eV, which makes the least direct gap 4.69 eV, as in HSE06. The band gap in HSE06 is 4.63 eV, and without phonons nothing is absorbed between the two.", "The transition across r²SCAN+rVV10's least direct gap, at the zone-boundary point k = (0, 1, 0), is weak: its Kane energy 2|p|²/m is 0.71 eV, as a mean over polarisations (2.1 along a, 0.00 along b and 0.00 along c). The first transition at that point whose mean Kane energy is 1 eV or more lies 0.77 eV higher. But absorption is strong just above that gap, so the transition across the least direct gap doesn't describe the edge.", "Some polarisation reaches 1 per μm at 4.69 eV, and at 4.90 eV all of them do, a spread of 0.20 eV. By axis, it is first reached at 4.69 eV along a, 4.89 eV along b and 4.90 eV along c.", "Up to 12 eV, the mean ε₂, smoothed by 0.1 eV, has 7 peaks, of which the lowest in energy and the most prominent are 0.74 at 4.8 eV, 2.8 at 5.5 eV, 3.7 at 6.5 eV and 2.9 at 8.9 eV."]}, "run_times": {"this_property": ["HSE06 single point with band energies (56 atoms, 16 k-points, bands at 3 k-points): 33 s on 32 vCPUs (AMD EPYC).", "r²SCAN+rVV10 single point with independent-particle optics (56 atoms, 32 k-points, 258 bands, k·p interpolation between the k-points): 56 s on 16 vCPUs (AMD EPYC).", "r²SCAN+rVV10 single point with independent-particle optics (56 atoms, 32 k-points, 1 k-point for the optics, 92 empty bands): 39 s on 16 vCPUs (AMD EPYC).", "Together these used 43 vCPU-minutes."]}}